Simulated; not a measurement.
{"formula": "Sn4GeSe5", "space_group": "I4", "property": "band gap under pressure", "method": {"name": "r²SCAN+rVV10, from cells of slightly less and more volume with the shape and atoms relaxed, at 0 K", "program": "dft", "known_error": "In our tests of r²SCAN on nine mostly stiff crystals without moments, the gap's dE/d ln V was on average 1.0 eV from the measured one and its dE/dP 7 meV per GPa, though a soft crystal's error per GPa can be many times that."}, "notes": ["The slopes leave out spin–orbit coupling, which can change them.", "The remaining notes are on the crystal's structure and ground state.", "With spin–orbit coupling a gap in r²SCAN+rVV10 is usually too narrow, so it needn't be nearer the real one than the gap without."], "caution": "Some of these results are doubtful; see the notes after them.", "values": {"gap_slope_with_pressure_meV_per_GPa": null, "gap_slope_with_log_volume_eV": null, "least_direct_gap_slope_with_log_volume_eV": 4.26, "hydrostatic_bulk_modulus_GPa": 46.2}, "structure": {"cell": {"a": 9.36, "c": 5.984}, "sites": [["Sn", "8c", 0.1005, 0.3005, 0], ["Ge", "2a", 0, 0, 0.4804], ["Se", "2a", 0, 0, 0.0498], ["Se", "8c", 0.099, 0.2902, 0.525]], "relaxed_in": "r²SCAN+rVV10", "starting_structure": "a calculated one from the Alexandria database"}, "ground_state": {"method": "r²SCAN+rVV10", "program": "dft", "energy_above_hull_meV_per_atom": 54, "band_gap_eV": 0.44, "band_gap_with_spin_orbit_eV": 0.27, "magnetic_order": "none"}, "notes_on_the_results": {"notes": ["With 2% less and more volume (steps of 0.02 in ln V), and the shape and atoms relaxed, the pressure changes by +0.98 and −0.87 GPa, which is a bulk modulus of 46.2 GPa. Each 1% of volume changes a by 0.29% and c by 0.41%.", "The r²SCAN+rVV10 gap changes by −81 meV when squeezed and by +90 meV when stretched. Those make no single slope. The squeezed side alone gives a dE/d ln V of 4.06 eV and the stretched side 4.52, and neither counts as a result.", "The least direct gap changes by −81 meV when squeezed and by +89 meV when stretched, so its dE/d ln V is 4.26 eV and its dE/dP is −92.2 meV per GPa.", "Its elastic constants didn't settle whether the structure is mechanically stable, and these results are for it with its symmetry kept.", "The remaining notes are on the crystal's structure and ground state.", "In r²SCAN+rVV10, a gap as narrow as this crystal's is often half the real one, or less."]}, "run_times": {"this_property": ["r²SCAN+rVV10 relaxation in a fixed cell, 7 runs (10 atoms, 160 k-points): from 9 s (1 step) to 32 s (6 steps) on 16 vCPUs (AMD EPYC), summing to 2.1 min.", "r²SCAN+rVV10 single point with band energies (10 atoms, 96 k-points, bands at 30 k-points): 21 s on 4 vCPUs (AMD EPYC).", "r²SCAN+rVV10 single point with band energies, 2 runs (10 atoms, 96 k-points, bands at 42 k-points): 8 to 9 s each on 16 vCPUs (AMD EPYC).", "Together these used 40 vCPU-minutes."]}}